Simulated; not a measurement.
{"formula": "Cs2Cd3Te4", "space_group": "Ibam", "property": "relaxed structure and ground state", "method": {"name": "MS2", "program": "VASP 6.6.1", "in_general": "The crystal is relaxed with density functional theory in VASP, a plane-wave PAW code, using MS2, a meta-GGA functional, with spin. DFT starts from a learned potential's guess (PET-MAD or PET-OMat) where that lies near the starting structure, and from the starting structure too where the guess goes far. A few collinear magnetic orders are tried wherever a moment survives, and the relaxation keeps the starting symmetry unless such an order lowers it. All this is at 0 K, for perfectly ordered crystals, without zero-point energy, spin–orbit coupling, a Hubbard U or long-range dispersion forces. VASP gives the energies, forces and stresses, and our own optimiser moves the atoms and the cell, with the stress corrected for the finite cutoff. In our tests, runs on one structure settled in states up to 0.17 eV per atom apart, and volumes were up to 8% too small.", "caveats": ["Spin–orbit coupling, which is left out, may narrow this gap. In our tests on 257 tellurides, pooled over methods from PBE and r²SCAN to hybrids and G₀W₀, it took 0.2 eV off the gap in the median, and up to 0.6."]}, "structure": {"cell": {"a": 6.714, "b": 13.209, "c": 15.636}, "sites": [["Cs", "8j", 0.2331, 0.3765, 0], ["Cd", "4a", 0, 0, 0.25], ["Cd", "8g", 0, 0.269, 0.25], ["Te", "16k", 0.2272, 0.8698, 0.3568]], "relaxed_in": "MS2", "starting_structure": "a measured one from the Crystallography Open Database", "before_relaxation": {"space_group": "Ibam", "cell": {"a": 6.667, "b": 13.01, "c": 15.39}, "sites": [["Cs", "8j", 0.2312, 0.378, 0], ["Cd", "4a", 0, 0, 0.25], ["Cd", "8g", 0, 0.2719, 0.25], ["Te", "16k", 0.2264, 0.8697, 0.3593]]}}, "values": {"volume_Å3_per_atom": 38.52, "density_g_per_cm3": 5.33, "formation_energy_eV_per_atom": -0.738, "band_gap_eV": 2.06, "least_direct_gap_eV": 2.06, "magnetic_order": "none"}, "measured": ["Measured at an unlisted temperature: a = 6.667 Å, b = 13.010 Å and c = 15.390 Å (Narducci and Ibers, Journal of Alloys and Compounds 306, 170, 2000; COD 1521662). The relaxed volume is 3.9% larger. In the measured cell, the relaxed fractional coordinates put every atom within 0.04 Å of its measured place."], "notes_on_the_results": {"notes": ["Relaxed Cs₂Cd₃Te₄: space group Ibam, 18 atoms in the primitive cell, 38.52 Å³ per atom, 5.33 g/cm³", "Neighbours: Cs has 8 Te at 3.95 to 4.07 Å [CsTe₈ cube]. Cd1 has 4 Te at 2.84 Å [CdTe₄ tetrahedron, angles 106 to 115°]. Cd2 has 4 Te (2 at 2.81 and 2 at 2.91 Å) and 2 Cd at 3.39 Å [CdTe₄ tetrahedron, angles 102 to 124°]. Te has 3 Cd (1 at 2.81, 1 at 2.84 and 1 at 2.91 Å) and 4 Cs at 3.95 to 4.07 Å.", "Formation energy: −0.738 eV per atom, from bcc Cs (space group Im-3m), hcp Cd (space group P6_3/mmc) and trigonal Te (space group P3_121).", "Magnetism: no moments survive from a start with parallel spins.", "Band gap (MS2): 2.06 eV, direct, at Γ. Spin–orbit coupling, which is left out, may narrow this gap. In our tests on 257 tellurides, pooled over methods from PBE and r²SCAN to hybrids and G₀W₀, it took 0.2 eV off the gap in the median, and up to 0.6."]}, "run_times": {"this_calculation": ["VASP, MS2 single point (18 atoms, 16 k-points, spin-polarised, light settings): 8.6 min on 4 vCPUs (Intel Xeon).", "The learned potential PET-OMat, finite-difference Hessian to precondition DFT's relaxation, 2 runs (18 atoms): 8 to 9 s each on 4 vCPUs.", "VASP, MS2 relaxation, 2 runs (18 atoms): 11 min (16 k-points, 5 steps) and 16 min (45 k-points, 3 steps) on 16 vCPUs.", "VASP, MS2 single point with band energies (18 atoms, 24 k-points, bands at 33 k-points): 14 min on 16 vCPUs (AMD EPYC).", "Together these used 12 vCPU-hours."]}}